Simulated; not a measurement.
{"formula": "RuOF", "space_group": "P4_12_12", "property": "Mössbauer parameters", "of": {"nucleus": "99Ru"}, "method": {"name": "r²SCAN", "program": "dft", "known_error": "These runs use's own PAW data, which differ from the ground state's."}, "notes": ["The parameters are for atoms at rest. Velocities are for the γ ray of 89.4 keV. The coupling is eQVzz, for the excited level's tabulated quadrupole moment Q of +231 mb (Stone, IAEA, INDC(NDS)-0833, 2021).", "The isomer shift is against Ru metal, from the density at the nucleus by a straight line that is fitted to the measured shifts of 11 sites. Four of those are complex ions, which we calculated in salts of our own choice. We haven't compared this nucleus's calculated couplings with measured ones."], "caution": "The crystal's structure or ground state is in some doubt; see the notes after the results.", "structure": {"cell": {"a": 4.648, "c": 6.301}, "sites": [["Ru", "4a", 0.0302, 0.0302, 0], ["O", "4a", 0.3208, 0.3208, 0], ["F", "4a", 0.708, 0.708, 0]], "relaxed_in": "r²SCAN", "starting_structure": "a calculated one from the Open Quantum Materials Database"}, "values": {"sites": {"Ru": {"isomer_shift_mm_per_s": -0.74, "quadrupole_coupling_mm_per_s": -0.6, "Vzz_1e21_V_per_m2": -7.7, "asymmetry": 0.44, "Vzz_axis": "at 90° to its shortest bond (to O)"}}}, "ground_state": {"method": "r²SCAN", "program": "dft", "energy_above_hull_meV_per_atom": 118, "magnetic_order": "none"}, "notes_on_the_results": {"notes": ["By Löwdin's projections in the DFT code, Ru's d orbitals hold 6.52 electrons, and dxy + dx²−y² − (dxz + dyz)/2 − dz² is +0.12, with z along the axis of Vzz. These counts move charge from anions to cations, so they compare only between sites with like neighbours, and to about 0.03 electron. A positive imbalance makes Vzz more positive, but uneven p orbitals, which aren't counted, often outweigh it.", "The remaining notes are on the crystal's structure and ground state.", "The ground state's bands, in r²SCAN, touch or overlap only slightly, and that functional can close a real gap."]}, "run_times": {"this_property": ["r²SCAN single point with electric field gradients (12 atoms, 1,372 k-points): 22 s on 4 vCPUs (Intel Xeon).", "r²SCAN single point with electric field gradients on a coarser k-mesh as a check (12 atoms, 640 k-points): 12 s on 4 vCPUs (AMD EPYC).", "r²SCAN single point (12 atoms, 640 k-points): 42 s on 4 vCPUs (Intel Xeon).", "Together these used 5.1 vCPU-minutes."]}}